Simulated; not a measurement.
{"formula": "Mg3IrPd2Sn3", "space_group": "P-62m", "property": "orbital make-up of the electronic states", "method": {"name": "r²SCAN, with Löwdin's projections of the states", "program": "our DFT code", "known_error": "In our tests on 61 crystals, our DFT code and VASP agreed within 0.05 eV on a centre and 1 point on a share nine times in ten, but another choice of orbitals often changes a share by 10 to 60% of itself, and typically moves a centre by 0.1 eV, or by 0.3 for an early metal's d and 0.7 for a metal's p."}, "notes": ["Our DFT code projects the states on free atoms' orbitals, made orthogonal by Löwdin's method, and our own script averages over energy, so counts and shares are approximate.", "A shell's centre is the mean energy of the middle 80% of its filled states, over all its element's atoms, and its marks are the means around their 10% and 90% points. Its count includes its share of the bonds, so a formally empty shell has one too.", "Energies are from the Fermi level, and states are counted down to −12 eV, or −17 for Sn 5s and Sn 5p. A shell may have gaps between its marks, so its centre is a mean and needn't be a level. Weight in a distant band can pull a mark far out, and the centre too.", "Densities of states are of both spins, and are converged to about 5%, except beside narrow peaks and in dips. Those at the Fermi level are averaged over about 0.1 eV, so beside a steep edge they take in its tail.", "The rest of the states lies in shells that aren't named, such as most elements' outer s, or in no orbital, as between the atoms. Most metals' empty p shells aren't projected on, so their neighbours' counts and shares take in part of that weight.", "These states are calculated without spin–orbit coupling, which would split Ir 5d and Sn 5p."], "values": {"filled_shells": {"Ir 5d": {"electrons_per_atom": 8.5, "centre_eV": -2.59, "lower_mark_eV": -4.2, "upper_mark_eV": -1.3}, "Pd 4d": {"electrons_per_atom": 9.5, "centre_eV": -3.45, "lower_mark_eV": -4.7, "upper_mark_eV": -2.1}, "Sn 5s": {"electrons_per_atom": 1.6, "centre_eV": -7.63, "lower_mark_eV": -9.8, "upper_mark_eV": -1.9}, "Sn 5p": {"electrons_per_atom": 3.1, "centre_eV": -3.5, "lower_mark_eV": -6.6, "upper_mark_eV": -0.7}}, "states_at_the_fermi_level_per_eV_per_atom": 0.31, "mean_states_per_eV_per_atom_in_ranges_from_the_fermi_level": {"−1.5 to 0 eV": 0.37, "−0.3 to 0 eV": 0.37, "0 to 0.3 eV": 0.34, "0 to 1.5 eV": 0.33}, "shares_at_the_fermi_level_percent": {"Sn 5p": 47, "Pd 4d": 15, "Ir 5d": 11, "Sn 5s": 11, "the rest": 15}, "states_at_the_fermi_level_per_eV_per_atom_of_its_element": {"Ir 5d": 0.32, "Pd 4d": 0.22, "Sn 5s": 0.1, "Sn 5p": 0.44}}, "structure": {"cell": {"a": 7.598, "c": 3.319}, "sites": [["Mg", "3f", 0.2757, 0, 0], ["Ir", "1b", 0, 0, 0.5], ["Pd", "2c", "1/3", "2/3", 0], ["Sn", "3g", 0.6291, 0, 0.5]], "relaxed_in": "r²SCAN", "starting_structure": "a calculated one from the Alexandria database"}, "ground_state": {"method": "r²SCAN", "program": "our DFT code", "energy_above_hull_meV_per_atom": 99, "magnetic_order": "none"}, "notes_on_the_results": {"notes": ["Within 1.5 eV of the Fermi level the density of states, per eV and atom and averaged over about 0.1 eV, is highest (0.64) at the lower end of that range. Within 1.5 eV of the Fermi level it is lowest (0.27) at −0.80 eV."]}, "run_times": {"this_property": ["Our DFT code, r²SCAN single point with density of states (9 atoms, 396 k-points, 2,000-point k-mesh for the density of states): 24 s on 16 vCPUs (AMD EPYC)."]}}